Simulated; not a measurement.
{"formula": "LaNi2Ge", "space_group": "R-3m", "property": "relaxed structure and formation energy", "method": {"name": "r²SCAN", "program": "dft", "known_error": "On alloys and other crystals with few anions or none in our tests, it missed measured formation enthalpies by 0.05 eV per atom and volumes by 1.5% on average. Its competing phases and elements may have used any of our builds. Put on one zero, their energies agreed within 0.13 meV per atom in nine of ten, but about one magnetic run in fifty ended in another state."}, "notes": ["A learned potential took the relaxation's first steps, and DFT finished it. No distortion of lower symmetry was looked for, except any that an order of spins or orbitals brings, so the crystal may be unstable against one.", "The hull is built from a list of measured and predicted phases of these elements, in the same method. Most of those were relaxed by a learned potential and then loosely by DFT, which in a few left the potential's cell as it was.", "In our tests the cohesive energies of 22 transition metals missed by 0.4 eV per atom on average, and a compound carries its elements' errors in proportion.", "The states at the Fermi level are averaged over about 0.1 eV.", "The formation energy is relative to double hcp La, ferromagnetic fcc Ni and diamond Ge.", "Our list of phases has no other structure of this formula, so none was compared."], "values": {"formation_energy_eV_per_atom": -0.565, "energy_above_hull_meV_per_atom": 27, "cohesive_energy_eV_per_atom": 4.84, "band_gap_eV": 0.0, "states_at_fermi_level_per_eV_per_atom": 0.61, "unenhanced_sommerfeld_coefficient_mJ_per_K2_per_mol_of_atoms": 1.43, "density_g_per_cm3": 7.58, "volume_Å3_per_atom": 18.0, "magnetic_order": "none", "dimensions_of_bonding": 3, "is_polar": false, "nearest_neighbours_Å": {"Ni–Ge": 2.4, "La–Ni": 2.96}, "neighbours": {"La": "8 Ni (2 at 2.96 and 6 at 3.11 Å) and 6 Ge at 3.43 Å", "Ni": "3 Ge at 2.40 Å, 3 Ni at 2.54 Å and 4 La (1 at 2.96 and 3 at 3.11 Å)", "Ge": "6 Ni at 2.40 Å and 6 La at 3.43 Å [icosahedron]"}, "lowest_mixture_of_other_formulas": [{"formula": "La2Ni9Ge", "space_group": "Cmmm", "share_of_atoms": 0.375, "formation_energy_eV_per_atom": -0.328, "structure_is_by_analogy": true}, {"formula": "La3Ni4Ge4", "space_group": "Immm", "share_of_atoms": 0.344, "formation_energy_eV_per_atom": -0.739, "structure_is_by_analogy": true}, {"formula": "LaNiGe", "space_group": "I4_1md", "share_of_atoms": 0.281, "formation_energy_eV_per_atom": -0.765, "structure_is_by_analogy": true}], "energy_above_that_mixture_meV_per_atom": 27}, "structure": {"cell": {"a": 4.082, "c": 14.972}, "sites": [["La", "3a", 0, 0, 0], ["Ni", "6c", 0, 0, 0.198], ["Ge", "3b", 0, 0, 0.5]], "relaxed_in": "r²SCAN", "before_relaxation": {"source": "a calculated one from the Alexandria database", "space_group": "R-3m", "cell": {"a": 4.136, "c": 14.831}, "sites": [["La", "3a", 0, 0, 0], ["Ni", "6c", 0, 0, 0.1981], ["Ge", "3b", 0, 0, 0.5]]}}, "notes_on_the_results": {"notes": ["The relaxed crystal is itself among the listed phases, one built by analogy with a form of LaNi₂Si.", "No lower state came from starting with parallel or opposed spins."]}, "run_times": {"relaxation_and_ground_state": ["The learned potential PET-OMat, first guess at the structure, which DFT may not use (4 atoms): 9 s on 4 vCPUs (AMD EPYC).", "r²SCAN single point, 10 runs: from 5 s (4 atoms, 784 k-points, light settings) to 16 s (8 atoms, 250 k-points, spin-polarised, light settings) on 4 vCPUs (AMD EPYC), summing to 90 s.", "r²SCAN single point (8 atoms, 392 k-points, spin-polarised, light settings): 12 s on 16 vCPUs (AMD EPYC).", "r²SCAN relaxation (4 atoms, 675 k-points, 6 steps): 11 s on 4 vCPUs (AMD EPYC).", "r²SCAN relaxation (4 atoms, 3,584 k-points, 6 steps): 19 s on 16 vCPUs (AMD EPYC).", "r²SCAN single point with band energies (4 atoms, 675 k-points, bands at 366 k-points): 13 s on 4 vCPUs (AMD EPYC).", "Together these used 16 vCPU-minutes."]}}